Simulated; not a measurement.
{"formula": "Cr2Se3", "space_group": "P-31c", "property": "electric field gradients and quadrupole couplings", "method": {"name": "r²SCAN", "program": "dft", "known_error": "In our tests on 74 crystals, none a known magnet or with a U, 83 quadrupole couplings lay typically 10% from the measured ones, but small ones can be far off, and in four salts with nearly degenerate d orbitals Fe's Mössbauer splittings were mostly 1.6 to 3 times too large."}, "notes": ["The gradients are for atoms at rest. Vzz is the tensor's principal value of largest size. A coupling is the size of eQVzz/h, for the isotope's tabulated quadrupole moment Q (Stone, IAEA, INDC(NDS)-0833, 2021). A site's number counts its element's sites in the structure's order.", "The gradients are those of the magnetic state, whose order, uneven filling of the orbitals or slight distortion can give a site a gradient or an asymmetry that the structure's symmetry forbids. Where it makes a site's atoms differ, the largest is given. An NQR line leaves out the hyperfine field of that order, which would split it.", "The remaining notes are on the crystal's structure and ground state.", "r²SCAN can give a metal moments that are too large, or that the real one lacks, and can choose the wrong order.", "r²SCAN's large moments on Cr made several metals' volumes over 5% too large in our tests."], "caution": "Some of these results are doubtful; see the notes after them.", "structure": {"cell": {"a": 6.333, "c": 11.788}, "sites": [["Cr", "2b", 0, 0, 0], ["Cr", "2c", "1/3", "2/3", 0.25], ["Cr", "4f", "1/3", "2/3", 0.5131], ["Se", "12i", 0.0155, 0.3415, 0.1191]], "relaxed_in": "r²SCAN", "starting_structure": "a calculated one from the Materials Project"}, "values": {"sites": {"Cr1": {"Vzz_1e21_V_per_m2": 0.64, "asymmetry": 0.0, "Vzz_axis": "along c", "isotope": "53Cr", "quadrupole_coupling_size_MHz": 2.33, "highest_NQR_line_MHz": 1.17}, "Cr2": {"Vzz_1e21_V_per_m2": -1.4, "asymmetry": 0.0, "Vzz_axis": "along c", "isotope": "53Cr", "quadrupole_coupling_size_MHz": 5.06, "highest_NQR_line_MHz": 2.53}, "Cr3": {"Vzz_1e21_V_per_m2": 0.44, "asymmetry": 0.0, "Vzz_axis": "along c", "isotope": "53Cr", "quadrupole_coupling_size_MHz": 1.6, "highest_NQR_line_MHz": 0.802}, "Se": {"Vzz_1e21_V_per_m2": 7.56, "asymmetry": 0.22}}}, "ground_state": {"method": "r²SCAN", "program": "dft", "energy_above_hull_meV_per_atom": 0, "magnetic_order": "ferromagnetic"}, "notes_on_the_results": {"notes": ["By Löwdin's projections, Cr1's d orbitals hold 4.73 electrons, and dxy + dx²−y² − (dxz + dyz)/2 − dz² is +0.04, with z along the axis of Vzz; Cr2's d orbitals hold 4.75 electrons, and dxy + dx²−y² − (dxz + dyz)/2 − dz² is −0.06, with z along the axis of Vzz; Cr3's d orbitals hold 4.76 electrons, and dxy + dx²−y² − (dxz + dyz)/2 − dz² is +0.01, with z along the axis of Vzz. These counts move charge from anions to cations, so they compare only between sites with like neighbours, and to about 0.03 electron. A positive imbalance makes Vzz more positive, but uneven p orbitals, which aren't counted, often outweigh it.", "At Se, a coarser mesh of k-points may change the gradient by up to a quarter, or by 0.04 × 10²¹ V/m² where it is small.", "The remaining notes are on the crystal's structure and ground state.", "The gap depends on the magnetic order: on the k-points of the final runs in r²SCAN, an order with opposed spins at +14.6 meV per Cr has a gap of about 0.3 eV, where the given order has none.", "The ground state's bands, in r²SCAN, touch or overlap only slightly, and that functional can close a real gap."]}, "run_times": {"this_property": ["r²SCAN single point with electric field gradients, 2 runs (20 atoms, spin-polarised): 70 s (320 k-points) and 2.0 min (600 k-points) on 16 vCPUs (AMD EPYC).", "r²SCAN single point (20 atoms, 320 k-points, spin-polarised): 84 s on 16 vCPUs (AMD EPYC).", "Together these used 73 vCPU-minutes."]}}